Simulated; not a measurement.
{"series": "The residual resistivity of Sc2Al (space group P6_3/mmc) as it loses its order", "what_changes": "the long-range chemical order, and lastly the lattice", "about": "These values are gathered from the members' own records, and the series may have further members that aren't given here. A pair of members is compared in the methods that have both. The methods disagree on it if two put it in opposite orders, each by more than any stated margin, and it's otherwise too close to tell if one is within that margin. Signs are counted likewise. A percentage is null where the mean size is within the margin. Agreement between methods doesn't show that they're right.", "quantities": [{"quantity": "the residual resistivity, in µΩ·cm", "methods_and_checks": [{"for": ["an order of 0.76", "an order of 0.01"], "about": "The Kubo–Greenwood formula on plane-wave DFT in VASP, with our own extrapolation from an added scattering rate η to none, in three random supercells of about 200 sites, with their atoms at rest after relaxations by a learned potential and then PBEsol. The cells' scatter leaves a value unsure by several per cent or more, in all the methods alike, so close members' order is unsure. We didn't calculate whether a crystal would hold so much disorder. We compared about 680 of our results with about 3 defects for each 100 sites, in PBEsol, with the dilute limit by another method and program, which they needn't match exactly. In hosts with ample carriers, about 530 defects with no spin gave a median of 0.99 times that limit, with four fifths between 0.78 and 1.22 times, and all between 0.3 and 2.5. Another 70 weak scatterers, whose limit is under 5 µΩ·cm, gave 0.8 to 2.3 times, and 34 that were run with spin 0.2 to 1.9. In semimetals and other hosts with few carriers, 46 gave 0.1 to 3.3 times. That leaves out the cases that we call unresolved and ten whose guests lay in another place, and no larger amount was compared. The functionals share these errors, so their spread is no bound on them. This method narrowly passed its lab check on crystals. r²SCAN (or PBEsol, for three with moments) was off by a factor of 1.32 on average, where our limit for passing is 1.35, against the measured residual resistivities of 21 crystals with 2 to 26% of vacancies or solutes. It gave 0.6 to 1.3 times the measured value, but 3.5 times for one nitride whose perfect crystal is unstable. It put in the right order all ten pairs that differ only in amount, and whose measured values differ by over 20%. None had interstitials or exchanged atoms, and none was of NiAl, TiN, Ru, Mo, Rh or Ir."}, {"for": ["amorphous"], "about": "The Kubo–Greenwood formula on plane-wave DFT in VASP, with our own extrapolation from an added scattering rate η to none, in three glasses of about 140 atoms that a learned potential quenched, with their atoms at rest after relaxations by a learned potential and then PBEsol. The cells' scatter leaves a value unsure by several per cent or more, in all the methods alike, so close members' order is unsure. We haven't tested the size of the glass's cell, or the speed of its quench. This method missed its lab check on glasses. r²SCAN (or PBEsol, for one with moments) was off by a factor of 1.5 on average, where our limit for passing is 1.35, against the measured resistivities of 14 amorphous alloys of transition metals with Si, Al or N. It was too low for 12 of them, and sevenfold too low for the richest in Si. It also put two of Ti with Si in the wrong order, among three pairs that differ only in composition. All were of two elements, only one had N, and none had Cu, Ru, Rh, Ir, B, C, O or two transition metals."}], "members": [{"member": "an order of 0.76", "note": "These cells have no spin, though r²SCAN gives their host or guest moments in some of our other runs. So r²SCAN's value may not be for its own lowest state.", "r²SCAN": 187.0, "PBEsol": 182.0, "LDA": 182.0}, {"member": "an order of 0.01", "note": "These cells have no spin, though r²SCAN gives their host or guest moments in some of our other runs. So r²SCAN's value may not be for its own lowest state. In the relaxation up to 52% of a cell's atoms on sites moved by over 0.6 Å, so the lattice has partly rebuilt itself, and the name says only how it began. A cell changed its shape by 3%, which a film's surroundings might not allow.", "r²SCAN": 203.0, "PBEsol": 193.0, "LDA": 191.0}, {"member": "amorphous", "r²SCAN": 209.0, "PBEsol": 197.0, "LDA": 196.0}], "agreement": {"margin": 2.0, "all methods": {"on_each_member's_sign": {"agree": 3, "disagree": 0}, "on_each_pair's_order": {"agree": 3, "disagree": 0}}, "PBEsol against r²SCAN": {"on_each_member's_sign": {"agree": 3, "disagree": 0}, "on_each_pair's_order": {"agree": 3, "disagree": 0}, "mean_difference": -9.0, "mean_absolute_difference_as_percent_of_the_mean_size": 4.5, "mean_absolute_difference_in_changes_between_members_as_percent_of_their_mean_size": 31.8}, "LDA against r²SCAN": {"on_each_member's_sign": {"agree": 3, "disagree": 0}, "on_each_pair's_order": {"agree": 3, "disagree": 0}, "mean_difference": -10.0, "mean_absolute_difference_as_percent_of_the_mean_size": 5.0, "mean_absolute_difference_in_changes_between_members_as_percent_of_their_mean_size": 36.4}}}]}